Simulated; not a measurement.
{"formula": "FeRuPt14", "space_group": "Amm2", "property": "Mössbauer parameters", "of": {"nucleus": "99Ru"}, "method": {"name": "r²SCAN", "program": "dft", "known_error": "In our tests its isomer shifts missed 11 measured ones by 0.06 mm/s on average, of a range of 1.9."}, "notes": ["The parameters are for atoms at rest. Velocities are for the γ ray of 89.4 keV. The coupling is eQVzz, for the excited level's tabulated quadrupole moment Q of +231 mb (Stone, IAEA, INDC(NDS)-0833, 2021).", "The hyperfine field rests on the calculated magnetic order, leaves out its orbital and dipolar parts, which can be as large, and isn't given as a value. In our tests on two oxides, with parallel spins, it was 0.9 and 2.9 times the measured one.", "The isomer shift is against Ru metal, from the density at the nucleus by a straight line that is fitted to the measured shifts of 11 sites. Four of those are complex ions, which we calculated in salts of our own choice. We haven't compared this nucleus's calculated couplings with measured ones.", "Spin–orbit coupling is left out, which can move the gradients at and beside Pt. In our tests it moved some heavy elements' by next to nothing, and Bi's in Bi₂Se₃ by over half.", "The gradients are those of the magnetic state, whose order, uneven filling of the orbitals or slight distortion can give a site a gradient or an asymmetry that the structure's symmetry forbids.", "The remaining notes are on the crystal's structure and ground state.", "r²SCAN puts the magnetic metals Cr, Fe and Co too low in energy beside many of their compounds, so one that has been made can seem unstable, most of all where that element is among its competing phases.", "The magnetic orders were compared without spin–orbit coupling, which is strong on Ru, and can change which is lowest.", "r²SCAN can give a metal moments that are too large, or that the real one lacks, and can choose the wrong order."], "structure": {"cell": {"a": 9.172, "b": 5.514, "c": 9.559}, "sites": [["Fe", "2a", 0, 0, 0], ["Ru", "2a", 0, 0, 0.4997], ["Pt", "2b", 0.5, 0, 0.164], ["Pt", "2b", 0.5, 0, 0.6644], ["Pt", "4c", 0.2449, 0, 0.8357], ["Pt", "4c", 0.2465, 0, 0.3356], ["Pt", "4d", 0, 0.2496, 0.2538], ["Pt", "4e", 0.5, 0.2499, 0.9146], ["Pt", "8f", 0.2401, 0.2494, 0.0829]], "relaxed_in": "r²SCAN", "starting_structure": "a calculated one from the Alexandria database"}, "values": {"sites": {"Ru": {"isomer_shift_mm_per_s": -0.37, "quadrupole_coupling_mm_per_s": -0.35, "Vzz_1e21_V_per_m2": -4.47, "asymmetry": 0.46, "Vzz_axis": "along b (towards a neighbouring Fe)", "contact_hyperfine_field_T": null}}}, "ground_state": {"method": "r²SCAN", "program": "dft", "energy_above_hull_meV_per_atom": 63, "magnetic_order": "antiferromagnetic"}, "notes_on_the_results": {"notes": ["At Ru the calculation gives a contact hyperfine field of size 34.5 T.", "By Löwdin's projections, Ru's d orbitals hold 7.20 electrons, and dxy + dx²−y² − (dxz + dyz)/2 − dz² is −0.25, with z along the axis of Vzz. These counts move charge from anions to cations, so they compare only between sites with like neighbours, and to about 0.03 electron. A positive imbalance makes Vzz more positive, but uneven p orbitals, which aren't counted, often outweigh it."]}, "run_times": {"this_property": ["r²SCAN single point with electric field gradients, 2 runs (32 atoms, spin-polarised): 7.6 min (128 k-points) and 12 min (224 k-points) on 16 vCPUs (Intel Xeon).", "r²SCAN single point (32 atoms, 480 k-points, spin-polarised): 33 min on 16 vCPUs (Intel Xeon).", "Together these used 14 vCPU-hours."]}}